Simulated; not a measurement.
{"series": "AlClF2*, on the clean faces of conductors", "what_changes": "the face", "about": "These values are gathered from the members' own records, and the series may have further members that aren't given here. A pair of members is compared in the methods that have both. The methods disagree on it if two put it in opposite orders, each by more than any stated margin, and it's otherwise too close to tell if one is within that margin. Signs are counted likewise. A percentage is null where the mean size is within the margin. Agreement between methods doesn't show that they're right.", "quantities": [{"quantity": "the energy of AlClF2(g) → AlClF2*, in eV", "methods_and_checks": ["Plane-wave PAW DFT. rev-vdW-DF2 made the structures and vibrations, from starts that learned potentials proposed, and r²SCAN+rVV10, optB88-vdW and RPBE are single points on those structures. optB88-vdW is close kin to rev-vdW-DF2, so their agreement shows little, and RPBE has no dispersion, so it binds large fragments too weakly. A star marks what is adsorbed. Each fragment is alone in its cell on a clean face, where a film that grows is crowded and rough. Energies are electronic, with no zero-point energy unless they say so. Against 9 binding energies of H, O and small molecules on Ru, Rh and Ir, derived from measurements, the mean absolute error was 0.33 eV (29% of the mean size) in rev-vdW-DF2, 0.49 (43%) in r²SCAN+rVV10, 0.33 (29%) in optB88-vdW and 0.29 (25%) in RPBE. In rev-vdW-DF2, all of them were too strong. RPBE's error is mostly that of NH₃ and two alkanes, which it binds too weakly or not at all. In rev-vdW-DF2, 7 differences between them of over 0.2 eV (0.61 on average) were 25% off, and 100% had the right sign. So rev-vdW-DF2 missed our pass mark (0.2 eV and 25%, with differences under 50% off and 85% right in sign). Trends between faces are barely tested. No measured case had a halogen, a precursor or a large ligand, or was on Mo or a compound. In all 26 whole reactions that were checked against tabulated enthalpies (of metal halides, carbonyls and RuO₄), all four methods put the way from the gaseous precursor to the film too far uphill, by a mean 1.6 to 1.9 eV a molecule (47% to 57% of the mean size). Their spread doesn't show this error, and how it's shared among the steps is unknown."], "members": [{"member": "Al₃Ta(110)", "rev-vdW-DF2": -2.43, "r²SCAN+rVV10": -2.7, "optB88-vdW": -2.45, "RPBE": -1.75}, {"member": "Al₃Ti(110)", "rev-vdW-DF2": -2.19, "r²SCAN+rVV10": -2.42, "optB88-vdW": -2.21, "RPBE": -1.52}, {"member": "CoAl(110)", "rev-vdW-DF2": -2.01, "r²SCAN+rVV10": -2.27, "optB88-vdW": -2.01, "RPBE": -1.17}, {"member": "D0₂₃-ZrAl₃(110)", "rev-vdW-DF2": -2.33, "r²SCAN+rVV10": -2.56, "optB88-vdW": -2.34, "RPBE": -1.68}, {"member": "IrAl(110)", "rev-vdW-DF2": -2.21, "r²SCAN+rVV10": -2.47, "optB88-vdW": -2.31, "RPBE": -1.48}, {"member": "NiAl(100)", "rev-vdW-DF2": -2.73, "r²SCAN+rVV10": -3.09, "optB88-vdW": -2.8, "RPBE": -2.04}, {"member": "NiAl(110)", "rev-vdW-DF2": -1.9, "r²SCAN+rVV10": -2.19, "optB88-vdW": -1.97, "RPBE": -1.16}, {"member": "Ni₂Al₃(10-11)", "rev-vdW-DF2": -2.58, "r²SCAN+rVV10": -2.81, "optB88-vdW": -2.69, "RPBE": -2.01}, {"member": "RhAl(110)", "note": "In DFT 1 of its 5 starts didn't stay whole, and the lowest of those became AlF2* + Cl*, so this minimum may be a high and short-lived one, whose energy is no guide to how strongly the face binds it.", "rev-vdW-DF2": -2.02, "r²SCAN+rVV10": -2.29, "optB88-vdW": -2.05, "RPBE": -1.2}, {"member": "RuAl(100)", "rev-vdW-DF2": -2.78, "r²SCAN+rVV10": -3.07, "optB88-vdW": -2.84, "RPBE": -2.1}, {"member": "RuAl(110)", "note": "In DFT 1 of its 5 starts didn't stay whole, and the lowest of those became AlF2* + Cl*, so this minimum may be a high and short-lived one, whose energy is no guide to how strongly the face binds it.", "rev-vdW-DF2": -2.02, "r²SCAN+rVV10": -2.27, "optB88-vdW": -2.03, "RPBE": -1.17}, {"member": "γ-TiAl(110)", "rev-vdW-DF2": -2.21, "r²SCAN+rVV10": -2.47, "optB88-vdW": -2.24, "RPBE": -1.59}], "agreement": {"margin": 0.05, "all methods but RPBE": {"on_each_member's_sign": {"agree": 12, "disagree": 0}, "on_each_pair's_order": {"agree": 57, "disagree": 0, "too_close_to_tell": 9}}, "all methods": {"on_each_member's_sign": {"agree": 12, "disagree": 0}, "on_each_pair's_order": {"agree": 54, "disagree": 1, "too_close_to_tell": 11}}, "r²SCAN+rVV10 against rev-vdW-DF2": {"on_each_member's_sign": {"agree": 12, "disagree": 0}, "on_each_pair's_order": {"agree": 59, "disagree": 0, "too_close_to_tell": 7}, "mean_difference": -0.267, "mean_absolute_difference_as_percent_of_the_mean_size": 11.7, "mean_absolute_difference_in_changes_between_members_as_percent_of_their_mean_size": 11.2}, "optB88-vdW against rev-vdW-DF2": {"on_each_member's_sign": {"agree": 12, "disagree": 0}, "on_each_pair's_order": {"agree": 57, "disagree": 0, "too_close_to_tell": 9}, "mean_difference": -0.0442, "mean_absolute_difference_as_percent_of_the_mean_size": 1.9, "mean_absolute_difference_in_changes_between_members_as_percent_of_their_mean_size": 12.5}, "RPBE against rev-vdW-DF2": {"on_each_member's_sign": {"agree": 12, "disagree": 0}, "on_each_pair's_order": {"agree": 55, "disagree": 0, "too_close_to_tell": 11}, "mean_difference": 0.712, "mean_absolute_difference_as_percent_of_the_mean_size": 31.2, "mean_absolute_difference_in_changes_between_members_as_percent_of_their_mean_size": 30.0}}}]}